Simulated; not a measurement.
{"formula": "Ca3Ta2O8", "space_group": "C2/c", "property": "Seebeck coefficient against doping and temperature", "of": {"carriers": "electrons"}, "method": {"name": "Boltzmann equation at a constant relaxation time, on r²SCAN's bands with spin–orbit coupling", "program": "The DFT code and BoltzTraP2 26.3.1", "known_error": "In our only tests with gaps over 1 eV in r²SCAN, on three oxides and TiCoSb, whose gaps reach 2.2 eV, it fell short of all 14 measured coefficients, typically by a third. Our checks add no k-points between the lines that a note describes, so a value can occasionally be off by several times what they show, above all where many bands cross near an edge, as in a supercell."}, "notes": ["Each mass is that of one parabolic band with as many electrons and the same conductivity or Seebeck coefficient.", "The values without an axis are for grains of all orientations side by side. In so low a symmetry the axes are the conductivity's principal ones, which are found anew at each doping and temperature.", "While one sign of carrier conducts, the coefficient depends on how the relaxation time changes with energy, and not on its length. The second set of values has scattering in proportion to the density of states, which in doped crystals missed measurements by more, nearly always falling short, and sometimes had the wrong sign.", "Doping only moves the Fermi level in the static crystal's bands, which is crude at 10²¹ per cm³. Phonon drag and polarons are left out, and whether the crystal can be so doped or so heated isn't calculated.", "The remaining notes are on the crystal's structure and ground state.", "In a wide-gap oxide of Ti, V, Nb, Ta, Mo or W, the gap in r²SCAN is typically 0 to 15% below the measured edge of absorption, by our tests."], "caution": "Some of these results are doubtful; see the notes after them.", "values": {"net_doping_per_cm3": [1e+18, 1e+19, 1e+20, 1e+21], "seebeck_coefficient_microvolt_per_K": {"300 K": [-744, -545, -348, -159], "600 K": [-807, -609, -410, -213], "900 K": [-840, -642, -444, -245]}, "seebeck_coefficient_with_scattering_by_density_of_states_microvolt_per_K": {"300 K": [-683, -484, -288, -111], "600 K": [-785, -586, -389, -200], "900 K": [-858, -660, -462, -272]}, "seebeck_coefficient_by_axis_microvolt_per_K": {"best conducting": {"300 K": [-760, -562, -364, -169], "600 K": [-817, -619, -421, -223], "900 K": [-858, -659, -461, -264]}, "second": {"300 K": [-721, -523, -326, -139], "600 K": [-789, -591, -393, -195], "900 K": [-816, -618, -419, -220]}, "third": {"300 K": [-748, -550, -353, -166], "600 K": [-809, -611, -412, -214], "900 K": [-831, -632, -434, -233]}}, "conductivity_over_relaxation_time_1e18_per_ohm_m_s": {"300 K": [0.0043, 0.043, 0.42, 3.6], "600 K": [0.0026, 0.026, 0.26, 2.4], "900 K": [0.0019, 0.019, 0.19, 1.8]}, "conductivity_over_relaxation_time_by_axis_1e18_per_ohm_m_s": {"best conducting": {"300 K": [0.0056, 0.056, 0.55, 5.1], "600 K": [0.0037, 0.037, 0.37, 3.4], "900 K": [0.0029, 0.029, 0.29, 2.8]}, "second": {"300 K": [0.0046, 0.046, 0.44, 3.4], "600 K": [0.0024, 0.024, 0.23, 2.1], "900 K": [0.0016, 0.016, 0.16, 1.4]}, "third": {"300 K": [0.0027, 0.027, 0.27, 2.3], "600 K": [0.0017, 0.017, 0.17, 1.6], "900 K": [0.0012, 0.012, 0.12, 1.2]}}, "fermi_level_above_the_conduction_band_bottom_eV": {"300 K": [-0.17, -0.11, -0.05, 0.02], "600 K": [-0.39, -0.28, -0.16, -0.03], "900 K": [-0.63, -0.46, -0.28, -0.09]}, "conductivity_mass_in_electron_masses": {"300 K": [6.6, 6.6, 6.7, 7.8], "600 K": [11, 11, 11, 12], "900 K": [15, 15, 15, 16]}, "seebeck_mass_in_electron_masses": {"300 K": [6.9, 6.9, 6.9, 6.6], "600 K": [5.7, 5.7, 5.6, 5.4], "900 K": [4.9, 4.9, 4.9, 4.7]}, "highest_power_factor_over_relaxation_time_1e10_W_per_m_K2_s": {"300 K": 9.3, "600 K": 11, "900 K": 11}, "doping_at_that_power_factor_per_cm3": {"300 K": 8e+20, "600 K": 1e+21, "900 K": 1e+21}, "seebeck_coefficient_at_that_power_factor_microvolt_per_K": {"300 K": -180, "600 K": -213, "900 K": -245}, "gap_of_these_bands_eV": 4.68}, "structure": {"cell": {"a": 9.974, "b": 8.774, "c": 9.088, "beta": 113.41}, "sites": [["Ca", "4e", 0, 0.2223, 0.25], ["Ca", "8f", 0.1695, 0.0663, 0.0018], ["Ta", "8f", 0.0764, 0.3576, 0.6214], ["O", "8f", 0.023, 0.4199, 0.1122], ["O", "8f", 0.0602, 0.1583, 0.5293], ["O", "8f", 0.1228, 0.3117, 0.8566], ["O", "8f", 0.2227, 0.0955, 0.3169]], "relaxed_in": "r²SCAN", "starting_structure": "a calculated one from the Alexandria database"}, "ground_state": {"method": "r²SCAN", "program": "dft", "energy_above_hull_meV_per_atom": 58, "magnetic_order": "none"}, "notes_on_the_results": {"notes": ["The electrons are so heavy that they may hop rather than move in bands, which the calculation assumes.", "The bands have a gap of 4.68 eV, against a gap of 4.72 eV without spin–orbit coupling.", "Within 0.3 eV of their bottom, the conduction bands have minima at the zone-boundary point k = (0.5, 0.5, 0) (2 valleys), at the zone-boundary point k = (0, 0, 0.5) (one valley, 0.08 eV higher), at the zone-boundary point k = (0.5, 0.5, 0) (2 valleys, 0.08 eV higher) and at the zone-boundary point k = (0, 0, 0.5) (one valley, 0.23 eV higher). Here k is in the reciprocal axes of the conventional cell. Valleys with a barrier of under 15 meV between them count as one. Where two bands cross, the interpolation can make the crossing look like a valley.", "The sums count the calculated bands' states within 1.2 eV of the band edges, with BoltzTraP2's limit on the Fermi function's argument (fd._FD_XMAX) set to 60. For the second set, our script finds the mean squared velocity at each energy in bins of 0.005 meV, on up to eight randomly shifted k-meshes.", "BoltzTraP2 interpolated the bands from 1,098 k-points that symmetry leaves distinct, and misses further points near the edges by about 1 meV. The crystal's lattice planes lie up to 8.3 Å apart, so each k-point near a band edge was put on a line of 16 across the zone, at right angles to those planes. As a check, the sums were repeated with lines of half as many, and with a Fourier series that is smoother from one line to the next, each time with other random shifts. That changes the given tables of Seebeck coefficients and conductivities by 4% or less, with a coefficient's size taken as at least 86 μV/K and at most 500.", "The highest power factor is sought among the dopings of 10¹⁷ to 10²¹ per cm³ that give the coefficient the carriers' own sign, and leave the Fermi level within 0.5 eV of the gap. At 600 and 900 K it is still rising at one of those limits.", "The remaining notes are on the crystal's structure and ground state.", "Another structure of this formula, one from the Materials Project in space group I4_1/a, lies 33 meV per atom below the crystal."]}, "run_times": {"this_property": ["r²SCAN+SOC single point with band energies, 2 runs (26 atoms, 32 k-points): 52 s (bands at 42 k-points) and 2.0 min (bands at 132 k-points) on 16 vCPUs (AMD EPYC).", "r²SCAN+SOC single point with band energies, 6 runs (26 atoms, 32 k-points): from 2.2 min (bands at 161 k-points) to 5.5 min (bands at 162 k-points) on 16 vCPUs (Intel Xeon), summing to 23 min.", "BoltzTraP2, band interpolation and Boltzmann transport, 3 runs (26 atoms, 27 bands): from 31 s (554 irreducible k-points) to 46 s (1,098 irreducible k-points) on 4 vCPUs (AMD EPYC), summing to 1.9 min.", "BoltzTraP2, band interpolation and search for valleys (26 atoms, 27 bands, 134 irreducible k-points): 2 s on 4 vCPUs (Intel Xeon).", "Together these used 6.9 vCPU-hours."]}}